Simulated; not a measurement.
{"formula": "Rb2AmO4", "space_group": "I4/mmm", "property": "electric field gradients and quadrupole couplings", "method": {"name": "r²SCAN", "program": "dft", "known_error": "In our tests on 74 crystals, none a known magnet or with a U, 83 quadrupole couplings lay typically 10% from the measured ones, but small ones can be far off, and in four salts with nearly degenerate d orbitals Fe's Mössbauer splittings were mostly 1.6 to 3 times too large."}, "notes": ["The gradients are for atoms at rest. Vzz is the tensor's principal value of largest size. A coupling is the size of eQVzz/h, for the isotope's tabulated quadrupole moment Q (Stone, IAEA, INDC(NDS)-0833, 2021). A site's number counts its element's sites in the structure's order.", "Spin–orbit coupling is left out, which can move the gradients at and beside Am. In our tests it moved some heavy elements' by next to nothing, and Bi's in Bi₂Se₃ by over half.", "The remaining notes are on the crystal's structure and ground state.", "Nearly all the compounds of Am from which the hull is built are copies of like elements' compounds, so a missing competing phase is likelier than usual.", "A partly filled 5f shell has several states in r²SCAN, and a calculation can end in one that is up to 0.1 eV per atom above the lowest, with another gap and another ranking of the magnetic orders. In our tests against measurement, r²SCAN bound trivalent americium too weakly, by about 0.8 eV for each Am atom, and tetravalent by 0.4. So it can make americium divalent where it really isn't.", "r²SCAN puts the filled 5f levels of americium too high and the empty ones too low, so the real gap may be much wider than r²SCAN's, as it was by 1.5 to 2 eV in our tests of three dioxides.", "r²SCAN can choose the wrong magnetic order, or give one to a crystal that really has none."], "caution": "The crystal's structure or ground state is in some doubt; see the notes after the results.", "structure": {"cell": {"a": 4.356, "c": 13.706}, "sites": [["Rb", "4e", 0, 0, 0.3522], ["Am", "2a", 0, 0, 0], ["O", "4c", 0, 0.5, 0], ["O", "4e", 0, 0, 0.1372]], "relaxed_in": "r²SCAN", "starting_structure": "a guess, made by putting other elements into another crystal's structure, with its cell estimated from like compounds, by learned potentials and a fit to DFT's volumes"}, "values": {"sites": {"Rb": {"Vzz_1e21_V_per_m2": -1.17, "asymmetry": 0.09, "Vzz_axis": "along c (towards a neighbouring O)", "isotope": "87Rb", "quadrupole_coupling_size_MHz": 3.76, "highest_NQR_line_MHz": 1.88}, "Am": {"Vzz_1e21_V_per_m2": null}, "O1": {"Vzz_1e21_V_per_m2": 7.69, "asymmetry": 0.43, "isotope": "17O", "quadrupole_coupling_size_MHz": 4.76, "highest_NQR_line_MHz": 1.38}, "O2": {"Vzz_1e21_V_per_m2": 5.44, "asymmetry": 0.29, "isotope": "17O", "quadrupole_coupling_size_MHz": 3.37, "highest_NQR_line_MHz": 0.993}}}, "ground_state": {"method": "r²SCAN", "program": "dft", "energy_above_hull_meV_per_atom": 0, "magnetic_order": "antiferromagnetic"}, "notes_on_the_results": {"notes": ["In 10²¹ V/m², Vzz comes out as +77.9 (asymmetry 0.09) at Am. That isn't given as a value, since the f shell may be partly filled, and this calculation can't be relied on for which of its orbitals are filled.", "The gradients are those of the magnetic state, whose order, uneven filling of the orbitals or slight distortion can give a site a gradient or an asymmetry that the structure's symmetry forbids. Where it makes a site's atoms differ, the largest is given. Vzz runs from −6.82 to +7.69 at O1. An NQR line leaves out the hyperfine field of that order, which would split it.", "The remaining notes are on the crystal's structure and ground state.", "One compound that might be among its lowest competing phases, Rb₈Am₉O₃₁ (structure by analogy, space group Pbcn, with 192 atoms in its primitive cell), went uncalculated, so the energy above the hull may be too low.", "The ground state's moments on americium are the spins alone, without the orbital moments that spin–orbit coupling brings. The real moments on americium, and their order, may be quite different, or they may vanish."]}, "run_times": {"this_property": ["r²SCAN single point with electric field gradients (14 atoms, 144 k-points, spin-polarised): 10 s on 16 vCPUs (AMD EPYC)."]}}